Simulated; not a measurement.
{"material": "P6₃/mmc ZrNi₃(10-10) on Fm-3m TaN(100)", "family": "joints between two conductors", "design": {"substrate": "TaN Fm-3m", "film": "ZrNi3", "fit": 1}, "method": "One abrupt interface between two stoichiometric slabs in vacuum, at 0 K, with the film strained to the substrate. Each crystal was relaxed beforehand in r²SCAN+rVV10 in VASP. The learned potential PET-MAD ranked its faces and endings, and with D3 chose the arrangement, and but for a ferromagnet set the film's thinning and inner displacements and each slab's far face, which DFT holds as they are. r²SCAN+rVV10 in our DFT code (PAW, 480 eV, dipole correction) relaxed up to 6 Å on each side of the interface, and the same atoms of each slab alone, for up to three pairs of endings. The values are those of the pair with the highest work of separation less what its two cuts cost in the potential.", "check_against_measurements": {"summary": "The works were compared with published values for 30 pairs. The 6 pairs of solid elements, whose values rest on estimated surface energies, were 0.27 J/m² off (root mean square), but the 24 of a metal on a carbide, nitride or boride, mostly measured as liquid drops and then raised by 28% (the median by which the solid metals' calculated surface energies exceed their liquids' measured surface tensions), were 1.3 J/m² too high on average, and their differences hardly beat predicting none (1.15 against 1.26 J/m²). The work functions of 41 faces, nearly all of elements, were 0.31 eV off, and 0.11 eV too low on average. Works between other compounds, and the distance, are unchecked. About a fifth of the library was added after this comparison: most of its magnets, ordered alloys and semimetals, every crystal of over 24 atoms, and those with Pr, Nd or a noble gas.", "properties": {"work of separation": {"bar": "missed, with an error in a change of 1.18 J/m², against a bar of 0.45 and 1.44 for predicting no change", "least_change_taken_as_resolved": "1.45 J/m²"}, "contact potential": {"bar": "missed, with an error in a change of 0.41 eV, against a bar of 0.30 and 0.82 for predicting no change", "least_change_taken_as_resolved": "0.45 eV"}}}, "known_limit": "Where a line on other endings gives only their values, their warnings weren't printed. Such an ending may have a field, charge in its bands, next to no gap or rearranged atoms, as about half of those in a test of junctions did.", "warnings": ["Nothing tests whether the two crystals would react, or whether this interface could be grown. Other faces, endings or oxygen contents can give very different values."], "caution": "Some of these results are doubtful; see the notes after them.", "substrate": {"formula": "TaN", "space_group": "Fm-3m", "lattice_lengths_A": [4.389, 4.389, 4.389], "face": "(100)", "cells_in_the_ending": 1, "outer_planes_before_relaxing": "TaN, TaN at 2.2 Å", "bare_work_function_eV": 3.15}, "film": {"formula": "ZrNi3", "space_group": "P6_3/mmc", "lattice_lengths_A": [5.248, 5.248, 4.263], "face": "(10-10)", "cells_in_the_ending": 1, "outer_planes_before_relaxing": "Ni₂, ZrNi at 0.8 Å, ZrNi at 2.4 Å", "bare_work_function_eV": 4.89}, "fit": "3 cells of ZrNi₃(10-10) on 7 of TaN(100), with [1-21-3] along [01-3], in 67.4 Å² and 156 atoms; the film is strained by +2.6% and −2.2% in the plane and +0.0% along its normal", "values": {"work_of_separation_J_per_m2": 3.23, "shortest_distance_across_A": 1.97, "contact_potential_eV": 1.73}, "standard_errors": {}, "definitions": {"work_of_separation_J_per_m2": "The energy to part the interface into two relaxed slabs, with the film still strained.", "shortest_distance_across_A": "The shortest distance between an atom of the substrate and one of the film.", "contact_potential_eV": "The film's work function less the substrate's, on the bare faces that join."}, "search": ["the learned potential PET-MAD, with D3's dispersion, relaxed 32 placings of 2 pairs of endings, and has a work of separation of 3.20 J/m² for this one", "TaN ends, before relaxing and in one cell of its face, in TaN, TaN at 2.2 Å", "ZrNi₃ ends, before relaxing and in one cell of its face, in Ni₂, ZrNi at 0.8 Å, ZrNi at 2.4 Å"], "other_endings": ["in the same DFT with ZrNi₃ ending in ZrNi, Ni₂ at 0.8 Å, Ni₂ at 2.2 Å, ZrNi at 3.0 Å, which ranks 0.42 J/m² behind: contact potential +0.79 eV and work of separation 2.74 J/m²"], "bonding": "shortest distance across 1.97 Å (Ni–N, the film's atom first); contacts within 1.17 times their covalent radii and 0.7 Å of both atoms' shortest: Ni–N 7.4 per nm² at 1.97–2.15 Å, Ni–Ta 14.8 per nm² at 2.34–2.81 Å, Zr–Ta 1.5 per nm² at 3.02 Å", "structure": {"cell_A": [[3.103, 6.206, 0.0], [-9.309, 3.103, 0.0], [0.0, 0.0, 40.32]], "symbols": "Ta N Ta N Ta N Ta N Ta N Ta N Ta N Ta N Ta N Ta N Ta N Ta N Ta N Ta N Ta N Ta N Ta N Ta N Ta N Ta N Ta N Ta N Ta N Ta N Ta N Ta N Ta N Ta N Ta N Ta N Ta N Ta N Ta N Ta N Ta N Ta N Ta N Ta N Ta N Ta N Ta N Ta N Ni Ni Ni Zr Zr Ni Ni Ni Ni Ni Ni Zr Zr Ni Ni Ni Ni Ni Ni Zr Zr Ni Ni Ni Ni Ni Ni Zr Zr Ni Ni Ni Ni Ni Ni Zr Zr Ni Ni Ni Ni Ni Ni Zr Zr Ni Ni Ni Ni Ni Ni Zr Zr Ni Ni Ni Ni Ni Ni Zr Zr Ni Ni Ni Ni Ni Ni Zr Zr Ni Ni Ni", "substrate_atoms": 84, "positions_from_the_learned_potential_A": [[-4.93, 4.55, 7.72], [-6.48, 3.0, 7.35], [-6.44, 3.02, 9.64], [-4.89, 4.58, 9.89], [-4.95, 4.57, 12.11], [-6.51, 3.01, 11.9], [-6.26, 3.04, 14.21], [-4.78, 4.68, 14.2], [-4.92, 4.51, 16.32], [-6.58, 3.13, 16.48], [-6.52, 3.08, 18.78], [-4.89, 4.56, 18.44], [-4.93, 7.65, 7.72], [-6.48, 6.11, 7.35], [-6.44, 6.13, 9.64], [-4.89, 7.68, 9.89], [-4.95, 7.67, 12.11], [-6.51, 6.11, 11.9], [-6.24, 6.2, 14.17], [-4.92, 7.97, 14.18], [-4.81, 7.63, 16.28], [-6.49, 6.15, 16.43], [-6.44, 6.15, 18.77], [-4.92, 7.71, 18.39], [-1.83, 4.55, 7.72], [-3.38, 3.0, 7.35], [-3.34, 3.02, 9.64], [-1.79, 4.58, 9.89], [-1.84, 4.57, 12.11], [-3.4, 3.01, 11.9], [-3.41, 3.1, 14.11], [-1.83, 4.68, 14.26], [-1.69, 4.59, 16.39], [-3.31, 3.04, 16.34], [-3.47, 3.01, 19.1], [-1.82, 4.53, 18.53], [-1.83, 7.65, 7.72], [-3.38, 6.11, 7.35], [-3.34, 6.13, 9.64], [-1.79, 7.68, 9.89], [-1.84, 7.67, 12.11], [-3.4, 6.11, 11.9], [-3.37, 6.34, 14.2], [-1.61, 7.6, 14.23], [-1.91, 7.78, 16.34], [-3.31, 6.05, 16.48], [-3.39, 6.11, 18.69], [-1.82, 7.75, 18.47], [-8.04, 4.55, 7.72], [2.83, 6.11, 7.35], [2.87, 6.13, 9.64], [-8.0, 4.58, 9.89], [-8.05, 4.57, 12.11], [2.8, 6.11, 11.9], [-0.28, 0.17, 14.19], [-7.83, 4.66, 14.2], [-8.17, 4.64, 16.33], [2.88, 6.03, 16.43], [2.85, 6.23, 18.64], [-8.05, 4.67, 18.45], [1.27, 4.55, 7.72], [-0.28, 3.0, 7.35], [-0.24, 3.02, 9.64], [1.31, 4.58, 9.89], [1.26, 4.57, 12.11], [-0.3, 3.01, 11.9], [-0.16, 3.14, 14.18], [1.55, 4.58, 14.21], [1.19, 4.65, 16.32], [-0.29, 3.05, 16.49], [-0.19, 3.11, 19.04], [1.28, 4.61, 18.45], [-1.83, 1.45, 7.72], [-0.28, 6.11, 7.35], [-0.24, 6.13, 9.64], [-1.79, 1.48, 9.89], [-1.84, 1.46, 12.11], [-0.3, 6.11, 11.9], [-0.07, 6.08, 14.19], [-1.85, 1.68, 14.25], [-1.79, 1.44, 16.39], [-0.32, 6.25, 16.61], [-0.27, 6.18, 18.85], [-1.86, 1.62, 18.54], [-4.63, 6.35, 32.97], [-8.3, 2.9, 32.97], [-6.47, 4.62, 32.35], [-6.98, 7.21, 32.26], [-8.53, 4.11, 30.77], [-4.91, 7.73, 30.65], [-6.75, 6.02, 29.94], [2.1, 5.3, 29.94], [-5.15, 8.93, 28.53], [-4.68, 6.52, 28.53], [-6.98, 7.21, 27.82], [-6.47, 4.62, 27.72], [-4.91, 7.73, 26.21], [-4.4, 5.14, 26.11], [2.05, 5.48, 25.41], [-6.71, 5.84, 25.38], [-4.63, 6.3, 24.03], [-8.3, 2.94, 24.03], [-1.29, 0.5, 23.37], [-6.91, 7.27, 23.06], [-8.61, 3.88, 21.63], [-4.93, 7.71, 20.37], [-6.89, 5.75, 21.05], [1.78, 4.98, 20.5], [0.54, 2.21, 32.97], [-0.02, 4.97, 32.97], [-1.29, 0.49, 32.35], [-1.81, 3.07, 32.26], [-0.26, 6.17, 30.77], [0.26, 3.59, 30.65], [-1.58, 1.88, 29.94], [-2.04, 4.26, 29.94], [0.02, 4.79, 28.53], [0.49, 2.39, 28.53], [-1.81, 3.07, 27.82], [-1.29, 0.49, 27.72], [0.26, 3.59, 26.21], [-8.53, 4.11, 26.11], [-2.1, 4.42, 25.41], [-1.52, 1.72, 25.41], [0.55, 2.24, 23.94], [0.0, 4.94, 24.02], [-2.33, 5.64, 23.37], [-1.8, 3.07, 23.07], [-0.25, 6.17, 21.85], [0.11, 3.41, 21.45], [-1.64, 1.44, 20.55], [-1.98, 4.69, 20.54], [-0.49, 7.38, 32.97], [-4.16, 3.93, 32.97], [-2.33, 5.66, 32.35], [-5.95, 2.04, 32.26], [-4.4, 5.14, 30.77], [-3.88, 2.56, 30.65], [-2.61, 7.05, 29.94], [-6.18, 3.23, 29.94], [-4.11, 3.76, 28.53], [-3.65, 1.35, 28.53], [-5.95, 2.04, 27.82], [-2.33, 5.66, 27.72], [-3.88, 2.55, 26.21], [-0.26, 6.17, 26.11], [-6.22, 3.41, 25.38], [-2.57, 6.87, 25.41], [-3.62, 1.21, 24.02], [-4.17, 3.9, 23.94], [-6.47, 4.62, 23.29], [-2.92, 8.18, 23.07], [-4.33, 5.37, 21.64], [-3.74, 2.72, 21.5], [-2.31, 7.37, 20.52], [-6.04, 3.49, 21.06]], "relaxed_positions_A": [[-4.93, 4.55, 7.72], [-6.48, 3.0, 7.35], [-6.44, 3.02, 9.64], [-4.89, 4.58, 9.89], [-4.95, 4.57, 12.11], [-6.51, 3.01, 11.9], [-6.32, 2.98, 14.18], [-4.88, 4.61, 14.18], [-4.94, 4.54, 16.28], [-6.56, 3.14, 16.45], [-6.5, 3.06, 18.81], [-4.92, 4.55, 18.45], [-4.93, 7.65, 7.72], [-6.48, 6.11, 7.35], [-6.44, 6.13, 9.64], [-4.89, 7.68, 9.89], [-4.95, 7.67, 12.11], [-6.51, 6.11, 11.9], [-6.29, 6.24, 14.19], [-5.01, 8.01, 14.2], [-4.82, 7.64, 16.26], [-6.46, 6.16, 16.43], [-6.46, 6.15, 18.79], [-4.93, 7.71, 18.39], [-1.83, 4.55, 7.72], [-3.38, 3.0, 7.35], [-3.34, 3.02, 9.64], [-1.79, 4.58, 9.89], [-1.84, 4.57, 12.11], [-3.4, 3.01, 11.9], [-3.56, 2.92, 14.19], [-2.1, 4.56, 14.22], [-1.69, 4.44, 16.31], [-3.39, 3.01, 16.41], [-3.44, 3.0, 19.01], [-1.87, 4.52, 18.56], [-1.83, 7.65, 7.72], [-3.38, 6.11, 7.35], [-3.34, 6.13, 9.64], [-1.79, 7.68, 9.89], [-1.84, 7.67, 12.11], [-3.4, 6.11, 11.9], [-3.53, 6.25, 14.16], [-1.71, 7.36, 14.21], [-1.92, 7.74, 16.28], [-3.3, 6.03, 16.45], [-3.4, 6.07, 18.66], [-1.83, 7.67, 18.44], [-8.04, 4.55, 7.72], [2.83, 6.11, 7.35], [2.87, 6.13, 9.64], [-8.0, 4.58, 9.89], [-8.05, 4.57, 12.11], [2.8, 6.11, 11.9], [-0.26, 0.23, 14.11], [-7.76, 4.61, 14.21], [-8.17, 4.73, 16.31], [2.8, 6.14, 16.4], [2.86, 6.19, 18.65], [-8.01, 4.6, 18.5], [1.27, 4.55, 7.72], [-0.28, 3.0, 7.35], [-0.24, 3.02, 9.64], [1.31, 4.58, 9.89], [1.26, 4.57, 12.11], [-0.3, 3.01, 11.9], [-0.29, 3.02, 14.14], [1.5, 4.65, 14.23], [1.14, 4.46, 16.3], [-0.26, 3.05, 17.05], [-0.22, 3.09, 19.13], [1.31, 4.64, 18.49], [-1.83, 1.45, 7.72], [-0.28, 6.11, 7.35], [-0.24, 6.13, 9.64], [-1.79, 1.48, 9.89], [-1.84, 1.46, 12.11], [-0.3, 6.11, 11.9], [-0.3, 5.81, 14.12], [-2.06, 1.4, 14.26], [-1.69, 1.64, 16.35], [-0.27, 6.13, 16.49], [-0.28, 6.14, 18.85], [-1.87, 1.51, 18.55], [-4.65, 6.31, 32.95], [-8.32, 2.86, 32.95], [-6.49, 4.59, 32.33], [-7.0, 7.18, 32.25], [-8.55, 4.07, 30.75], [-4.93, 7.69, 30.63], [-6.77, 5.98, 29.92], [2.08, 5.26, 29.92], [-5.17, 8.89, 28.51], [-4.7, 6.49, 28.51], [-7.0, 7.17, 27.8], [-6.49, 4.59, 27.71], [-4.93, 7.69, 26.19], [-4.42, 5.1, 26.1], [2.02, 5.44, 25.39], [-6.72, 5.81, 25.37], [-4.64, 6.26, 24.02], [-8.32, 2.91, 24.02], [-1.3, 0.47, 23.35], [-6.92, 7.23, 23.06], [-8.61, 3.82, 21.62], [-4.92, 7.68, 20.35], [-6.94, 5.71, 21.05], [1.77, 4.97, 20.52], [0.52, 2.18, 32.95], [-0.04, 4.93, 32.95], [-1.31, 0.45, 32.33], [-1.83, 3.04, 32.25], [-0.28, 6.14, 30.75], [0.24, 3.55, 30.63], [-1.6, 1.84, 29.92], [-2.06, 4.23, 29.92], [0.0, 4.76, 28.51], [0.47, 2.35, 28.51], [-1.83, 3.04, 27.8], [-1.31, 0.45, 27.71], [0.24, 3.55, 26.19], [-8.55, 4.07, 26.1], [-2.12, 4.39, 25.39], [-1.54, 1.69, 25.39], [0.54, 2.21, 23.91], [-0.03, 4.89, 24.0], [-2.35, 5.6, 23.35], [-1.84, 3.03, 23.07], [-0.28, 6.14, 21.86], [0.13, 3.42, 21.58], [-1.63, 1.39, 20.54], [-2.02, 4.68, 20.56], [-0.51, 7.35, 32.95], [-4.18, 3.9, 32.95], [-2.35, 5.62, 32.33], [-5.97, 2.0, 32.25], [-4.42, 5.11, 30.75], [-3.9, 2.52, 30.63], [-2.63, 7.02, 29.92], [-6.2, 3.2, 29.92], [-4.13, 3.72, 28.51], [-3.67, 1.32, 28.51], [-5.97, 2.0, 27.8], [-2.35, 5.62, 27.71], [-3.9, 2.52, 26.19], [-0.28, 6.14, 26.1], [-6.25, 3.37, 25.37], [-2.58, 6.84, 25.39], [-3.63, 1.17, 24.0], [-4.2, 3.86, 23.9], [-6.49, 4.59, 23.3], [-2.93, 8.15, 23.05], [-4.35, 5.36, 21.63], [-3.73, 2.69, 21.41], [-2.31, 7.31, 20.51], [-6.0, 3.47, 21.06]], "largest_force_eV_per_A": 0.079}, "notes_on_the_results": {"warnings": ["The interface has rearranged, moving an atom of Ni in ZrNi₃ by 1.2 Å. The work includes that, and another search could end elsewhere."]}, "run_times": ["structure search with the learned potential PET-MAD and D3 (156 atoms): 366 s on 16 vCPUs (AMD EPYC).", "r²SCAN+rVV10 relaxation of a slab in our DFT code, 7 runs (72 to 156 atoms): 30 to 1,163 s each on 16 vCPUs (AMD EPYC).", "r²SCAN+rVV10 single point of a slab in our DFT code, 2 runs (156 atoms): 238 to 343 s each on 60 vCPUs (AMD EPYC).", "r²SCAN+rVV10 single point of a slab in our DFT code, 3 runs (72 to 84 atoms): 84 to 231 s each on 16 vCPUs (AMD EPYC, Intel Xeon)."]}